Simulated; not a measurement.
{"formula": "Sr4Zn3Al", "space_group": "Pmm2", "property": "surface energy and work function", "of": {"face": "(0 1 0)", "terminations": ["Sr2Zn2, with Sr2ZnAl at 2.49 Å beneath it as cut", "Sr2ZnAl, with Sr2Zn2 at 2.49 Å beneath it as cut"]}, "method": {"name": "r²SCAN on a slab", "program": "dft", "known_error": "In our r²SCAN tests on four faces of Fe and Ni, work functions were 0.25 to 1.0 eV too low, and Fe's mean surface energy matched measurement; other magnets' are untested."}, "notes": ["The slab was started in the crystal's magnetic order, and no other was tried at the face.", "The surface stress is rough: in our test on one face of a metal, it went from 0.8 to 1.9 N/m with the mesh and the thickness.", "The slab's two sides differ, so its energy and stress are their means, and any pair of numbers is in the order of the terminations.", "The slab is bare and stoichiometric. A learned potential (PET-OMat) chose its cut and starting positions, from which r²SCAN relaxed it, with its middle held. A reconstruction may have been missed, and no other thickness was tried."], "caution": "The crystal's structure or ground state is in some doubt; see the notes after the results.", "values": {"mean_surface_energy_J_per_m2": 0.64, "work_function_eV": [2.96, 3.08], "mean_tensile_surface_stress_averaged_over_directions_N_per_m": 0.1, "outer_atoms_move_out_from_slab_middle_A": [{"Sr": -0.05, "Zn": -0.34}, {"Sr": -0.07, "Zn": -0.26, "Al": -0.08}]}, "structure": {"cell": {"a": 4.597, "b": 4.982, "c": 11.131}, "sites": [["Sr", "1a", 0, 0, 0], ["Sr", "1b", 0, 0.5, 0.4968], ["Sr", "1c", 0.5, 0, 0.2919], ["Sr", "1d", 0.5, 0.5, 0.7867], ["Zn", "1a", 0, 0, 0.6906], ["Zn", "1b", 0, 0.5, 0.1927], ["Zn", "1c", 0.5, 0, 0.5946], ["Al", "1d", 0.5, 0.5, 0.0966]], "relaxed_in": "r²SCAN", "starting_structure": "a calculated one from the Alexandria database", "slab": {"atoms": 24, "thickness_A": 14.9, "surface_cell": {"a": 4.6, "b": 11.13, "gamma": 90.0}}}, "ground_state": {"method": "r²SCAN", "program": "dft", "energy_above_hull_meV_per_atom": 19, "magnetic_order": "ferromagnetic", "kind_of_order_is_decided_in_this_method": false}, "notes_on_the_results": {"notes": ["The cut breaks 17.6 Sr–Zn (3.28 to 3.56 Å), 7.8 Sr–Sr (4.09 to 4.14 Å) and 5.9 Sr–Al (3.31 to 3.56 Å) bonds per nm², for the two new faces together.", "The remaining notes are on the crystal's structure and ground state.", "DFT often gives a metal weak moments that the real one lacks, so this one's may not be real."]}, "run_times": {"this_property": ["The learned potential PET-OMat, first guess at the structure, which DFT may not use (8 atoms): 14 s on 4 vCPUs (AMD EPYC).", "The learned potential PET-OMat, screening and relaxations of candidate slabs, 3 runs (at most 96 atoms): from 25 s (1 face) to 93 s (12 faces) on 16 vCPUs, summing to 2.4 min.", "r²SCAN relaxation in a fixed cell, 2 runs (8 atoms, 64 k-points, spin-polarised, cell with vacuum): 1.9 min (5 steps) and 3.2 min (4 steps) on 4 vCPUs (Intel Xeon).", "r²SCAN single point, 3 runs (8 atoms, spin-polarised): from 56 s (132 k-points, cell with vacuum) to 6.0 min (792 k-points) on 4 vCPUs, summing to 8.8 min.", "r²SCAN relaxation in a fixed cell, 2 runs (24 atoms, 32 k-points, spin-polarised, cell with vacuum, 4 steps): 3.7 to 5.9 min each on 16 vCPUs (AMD EPYC).", "r²SCAN single point, 4 runs (spin-polarised): from 32 s (8 atoms, 825 k-points) to 14 min (24 atoms, 60 k-points, cell with vacuum) on 16 vCPUs, summing to 23 min.", "Together these used 10 vCPU-hours.", "These runs were for 4 cuts of its faces together."]}}